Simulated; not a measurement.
{"step": "Al(CH3CH(CH2)CH3)* → Al* + CH3CH(CH2)CH3*", "abbreviations": {"CH3CH(CH2)CH3": "isobutyl, C4H9"}, "face": "CoAl(110)", "about": "Part of a network of reactions for the thermal atomic layer deposition of CoAl on itself. The slab was cut from the crystal at rev-vdW-DF2's lattice (a = 2.839 Å), and is 6.2 Å thick, with its lowest 50% of atoms held and Al and Co outermost. It's the face that NiAl and RhAl have lowest in rev-vdW-DF2, and its surface energy is 5% above that of CoAl's own lowest, (210), at the middle of the film's range of chemical potentials. In rev-vdW-DF2's tests of this slab with Cl, CO and an adatom, a finer k-mesh than the energies' moved an energy of adsorption by up to 0.02 eV (0.8%), a wider cell (where the site was the same) by 0.006 eV (0.3%), and more held layers by 0.04 eV (1.9%), where the percentages are of those energies' mean size. The clean slab has no moment in rev-vdW-DF2, but r²SCAN+rVV10 has a magnetic state that is 41 meV an atom lower, which isn't used.", "method": "Plane-wave PAW DFT in our DFT code. rev-vdW-DF2 made the structures and vibrations, from starts that learned potentials proposed, and r²SCAN+rVV10, optB88-vdW and RPBE are single points on those structures. optB88-vdW is close kin to rev-vdW-DF2, so their agreement shows little, and RPBE has no dispersion, so it binds large fragments too weakly. A star marks what is adsorbed. Each fragment is alone in its cell on a clean face, where a film that grows is crowded and rough. Energies are electronic, with no zero-point energy unless they say so. The slab is Al32Co32, with its lowest 32 atoms held, in a cell of 0.91 nm² by 25 Å, with a dipole correction. Its k-mesh is 2×2 shifted for structures and 3×3 shifted for energies, which are extrapolated from a Gaussian smearing of 0.2 eV. Each energy had a search for lower electronic states. rev-vdW-DF2's also tested for a magnet, and the other methods have spin only where it found one. Wavenumbers are with the slab held still, so by the reduced mass the stretch of a bond to one of its atoms is too low, by up to about half where that atom is much the lighter. Reactants and products are each at their lowest found, and apart, from runs that aren't among those timed here. Atoms count as bonded within 1.22 times the sum of their covalent radii plus 0.1 Å, and hollows of different stacking aren't told apart.", "search": "The learned potential PET-MAD began 18 scans and 40 guesses with the bonds half made, and refined the lowest, which it also tried at 24 other places. Another learned potential climbed from 32 copies of the lowest tops. DFT tried 4 of the lowest paths, and a lower one may exist. Moves between sites and conformers are taken to be faster than the step. One calculator jumped between all these structures, which is the likely cause of any warning on its trajectory's energy.", "known_errors": ["Against 15 barriers of small molecules on Ru, Rh, Ir and NiAl, derived from measurements (three are those of functionals that match molecular beams, one of them RPBE), the mean absolute error was 0.41 eV (46% of the mean size) in rev-vdW-DF2, 0.50 (55%) in r²SCAN+rVV10, 0.35 (39%) in optB88-vdW and 0.16 (18%) in RPBE. On average rev-vdW-DF2 put the 7 from the gas 0.56 eV (77%) too low, the 5 splittings on the surface 0.29 eV (31%) too low and the 3 recombinations 0.28 eV (22%) too high. In rev-vdW-DF2, 29 differences between them of over 0.2 eV (0.87 on average) were 58% off, and 86% had the right sign. So rev-vdW-DF2 missed our pass mark (0.2 eV and 25%, with differences under 50% off and 85% right in sign). RPBE met it. Trends between faces are barely tested. No measured case had a halogen, a precursor or a large ligand, or was on Mo or a silicide.", "In all 26 whole reactions that were checked against tabulated enthalpies (of metal halides, carbonyls and RuO₄), all four methods put the way from the gaseous precursor to the film too far uphill, by a mean 1.6 to 1.9 eV a molecule (47% to 57% of the mean size). Their spread doesn't show this error, and how it's shared among the steps is unknown.", "A random 162 steps were searched again on PET-MAD alone, about three times as hard and from another seed. In rev-vdW-DF2 its top was over 0.1 eV lower (about 14% of a typical barrier) in 24, and that much higher in 11. Only 10 of the lower ones were converged saddles that lead to the products, and those were at most 0.5 eV lower.", "As a test of the program alone, VASP made r²SCAN+rVV10 single points on the same structures for 1099 steps of smaller fragments without spin. Its barriers differed from our DFT code's by a mean 0.004 eV (0.6% of their mean size), and by at most 0.03."], "outcome": "The top is a saddle that was converged on DFT's forces, with a negative curvature along its mode. DFT relaxations from its two sides gave the structures before and after it. Those could stop at 0.05 eV/Å, so either may be a shelf and no true minimum.", "top_above_the_reactants_eV": {"rev-vdW-DF2": 1.3, "r²SCAN+rVV10": 1.34, "optB88-vdW": 1.41, "RPBE": 1.74, "range": "0.44 eV, 30% of their mean size (0.11 eV without RPBE)"}, "reaction_energy_eV": {"rev-vdW-DF2": 0.54, "r²SCAN+rVV10": 0.51, "optB88-vdW": 0.68, "RPBE": 1.1, "range": "0.59 eV, 83% of their mean size (0.17 eV without RPBE)", "signs": "agree"}, "rates": {"about": "By transition-state theory, at kT/h over the highest in free energy of the top and the two sides, with no tunnelling, diffusion or count of equivalent paths. Where two fragments meet, a constant is per site, and is to be multiplied by both coverages. The adsorbate's atoms vibrate harmonically on a rigid slab, with imaginary modes and those under 50 cm⁻¹ raised to that, which understates the entropy of what is loosely bound.", "°C": [200, 300, 400], "forward": {"rev-vdW-DF2_zero_point_change_to_the_top_eV": -0.06, "rev-vdW-DF2_prefactor_over_the_top_at_300_°C_per_s": "7.4e+11", "log10_rate_constant_per_s": {"rev-vdW-DF2": [-1.4, 1.0, 2.6], "r²SCAN+rVV10": [-1.7, 0.6, 2.3], "optB88-vdW": [-2.5, 0.0, 1.8], "RPBE": [-6.1, -2.9, -0.7], "range": [4.7, 3.9, 3.3], "range_without_RPBE": [1.1, 1.0, 0.8]}}, "backward": {"rev-vdW-DF2_zero_point_change_to_the_top_eV": 0.01, "rev-vdW-DF2_prefactor_over_the_top_at_300_°C_per_s": "2.4e+12", "log10_rate_constant_per_s": {"rev-vdW-DF2": [4.1, 5.6, 6.6], "r²SCAN+rVV10": [3.4, 4.9, 6.0], "optB88-vdW": [4.5, 5.9, 6.8], "RPBE": [5.4, 6.6, 7.5], "range": [2.0, 1.7, 1.5], "range_without_RPBE": [1.1, 1.0, 0.8]}}}, "in_rev-vdW-DF2": {"apart": {"Al(CH3CH(CH2)CH3)*": "Al to 2 Al and 2 Co", "Al*": "Al to 2 Al and 2 Co", "CH3CH(CH2)CH3*": "C to 1 Al and 2 Co"}, "along_the_path": {"before": {"eV_against_the_top_on_the_structures_mesh": -1.33, "parting_Al1–C2_Å": 1.97, "bonded": "Al to 2 Al and 2 Co"}, "top": {"eV_against_the_top_on_the_structures_mesh": 0.0, "parting_Al1–C2_Å": 2.51, "bonded": "Al to 2 Al and 2 Co; C to 1 Co"}, "after": {"eV_against_the_top_on_the_structures_mesh": -0.2, "parting_Al1–C2_Å": 3.1, "bonded": "Al to 2 Al and 2 Co; C to 1 Al and 2 Co; H to 1 Co"}}, "at_the_top": {"bonds_to_the_slab_Å": {"Al1–Co(s)": [2.25, 2.33], "Al1–Al(s)": [2.73, 2.75], "C2–Co(s)": [2.14]}, "own_bonds_Å": {"Al1–C2": 2.51, "C2–C5": 1.55, "Al1–H6": 1.99, "C5–H6": 1.16, "C5–C7": 1.53, "C5–C11": 1.52}, "bader_charge_e": 0.5, "bader_charges_e": {"Al1": 1.02, "C2": -0.36, "C5": 0.03, "C7": 0.03, "C11": 0.01}, "work_function_eV": {"clean": 5.0, "with_it": 3.85}, "d_band_centre_of_the_bonded_atoms_when_clean_eV": -0.72, "largest_move_of_a_slab_atom_Å": 0.25, "wavenumbers_cm-1": "80i 49 68 109 142 165 204 206 234 272 319 383 408 516 630 771 879 909 944 992 1066 1141 1159 1172 1262 1345 1351 1360 1371 1424 1430 1442 1450 2319 2656 2858 2920 2935 2980 2999 3004 3012", "structure_Å": "Al1 0.00 0.00 1.68; C2 -1.67 -1.84 1.98; H3 -2.10 -2.88 1.89; H4 -2.55 -1.22 2.23; C5 -0.83 -1.92 3.29; H6 -0.19 -0.97 3.41; C7 -1.74 -1.90 4.52; H8 -2.39 -2.79 4.50; H9 -2.39 -1.01 4.52; H10 -1.16 -1.92 5.45; C11 0.15 -3.08 3.33; H12 0.90 -3.04 2.52; H13 -0.40 -4.03 3.22; H14 0.70 -3.11 4.29; Al(s) -1.79 1.11 -0.09; Al(s) 1.61 -1.30 -0.09; Co(s) 0.75 1.08 -0.14; Co(s) -0.95 -1.34 0.03"}}, "run_times": ["a search for a fragment's poses with the learned potential PET-MAD (78 atoms): 269 s on 16 vCPUs (AMD EPYC).", "a search for a step's saddles with the learned potential PET-MAD (78 atoms): 720 s on 16 vCPUs (AMD EPYC).", "rev-vdW-DF2 search for a saddle and its ends in our DFT code, with the learned potential PET-MAD choosing the steps, 2 runs (78 atoms): 264 to 446 s each on 16 vCPUs (AMD EPYC).", "rev-vdW-DF2 relaxation of a slab in our DFT code (64 atoms): 17 s on 16 vCPUs (AMD EPYC).", "rev-vdW-DF2 single point on a slab in our DFT code, with a search for lower electronic states, 3 runs (64 to 78 atoms): 11 to 290 s each on 16 vCPUs (AMD EPYC).", "r²SCAN+rVV10 single point on a slab in our DFT code, with a search for lower electronic states, 2 runs (64 to 78 atoms): 66 to 83 s each on 16 vCPUs (AMD EPYC).", "optB88-vdW single point on a slab in our DFT code, with a search for lower electronic states, 2 runs (64 to 78 atoms): 23 to 24 s each on 16 vCPUs (AMD EPYC).", "RPBE single point on a slab in our DFT code, with a search for lower electronic states, 2 runs (64 to 78 atoms): 18 to 19 s each on 16 vCPUs (AMD EPYC).", "searches for saddles and their ends with a learned potential, and not DFT (78 atoms): 24 s on one shared H100.", "rev-vdW-DF2 force constants of an adsorbate by finite differences in our DFT code, 3 runs (78 atoms): 186 to 292 s each on 16 vCPUs (AMD EPYC)."]}